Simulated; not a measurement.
{"formula": "HgMnI3", "space_group": "P-1", "property": "relaxed structure and formation energy", "method": {"name": "r²SCAN+U+rVV10 (U = 1.7 eV on Mn)", "program": "our DFT code", "known_error": "On oxides and halides with a U in our tests, it missed measured formation enthalpies by 0.03 eV per atom and volumes by 2% on average. Its competing phases and elements may have used any of our builds. Put on one zero, their energies agreed within 0.13 meV per atom in nine of ten, but about one magnetic run in fifty ended in another state."}, "notes": ["A learned potential took the relaxation's first steps, and DFT finished it. No distortion of lower symmetry was looked for, except any that an order of spins or orbitals brings, so the crystal may be unstable against one.", "The values with spin–orbit coupling rest on a further run, with no atom moved and the spins started along c. All the others leave it out. In our tests on six compounds, our DFT code and VASP differed by 0.01 eV per atom on average in the coupling's effect on the formation energy.", "The hull is built from a list of measured and predicted phases of these elements, in the same method. Most of those were relaxed by a learned potential and then loosely by DFT, which in a few left the potential's cell as it was.", "The energies of the metals with a U, and of O₂, F₂ and Cl₂, each have a shift that is fitted to measured formation enthalpies.", "A label such as I1 counts that element's sites, in the structure's order.", "The formation energy is relative to solid Hg, Mn's fitted energy and solid I₂.", "Our list of phases has no other structure of this formula, so none was compared.", "Its gap is called direct or indirect in the zone of the magnetic cell, which is twice as large as the crystal's primitive cell and folds its bands.", "In our tests on five chlorides and bromides, the gap in r²SCAN with a U was up to 1.5 eV too narrow.", "r²SCAN+U+rVV10 can choose the wrong magnetic order, or give one to a crystal that really has none."], "caution": "Some of these results are doubtful; see the notes after them.", "structure": {"cell": {"a": 6.686, "b": 7.861, "c": 7.945, "alpha": 92.08, "beta": 90.79, "gamma": 114.28}, "sites": [["Hg", "2i", 0.1345, 0.4961, 0.1193], ["Mn", "2i", 0.3608, 0.0325, 0.8175], ["I", "2i", 0.1074, 0.7593, 0.6003], ["I", "2i", 0.2468, 0.0023, 0.1498], ["I", "2i", 0.4414, 0.3884, 0.7349]], "relaxed_in": "r²SCAN+U+rVV10 (U = 1.7 eV on Mn)", "before_relaxation": {"source": "a calculated one from the Alexandria database", "space_group": "P1", "cell": {"a": 7.812, "b": 7.925, "c": 8.502, "alpha": 64.96, "beta": 76.57, "gamma": 85.81}, "sites": [["Hg", "1a", 0, 0, 0], ["Hg", "1a", 0.282, 0.8082, 0.9255], ["Mn", "1a", 0.1916, 0.6928, 0.4904], ["Mn", "1a", 0.8102, 0.9706, 0.451], ["I", "1a", 0.1549, 0.065, 0.4064], ["I", "1a", 0.2833, 0.5144, 0.8073], ["I", "1a", 0.422, 0.6029, 0.2541], ["I", "1a", 0.6107, 0.0412, 0.7148], ["I", "1a", 0.715, 0.1772, 0.1376], ["I", "1a", 0.8535, 0.607, 0.5038]]}}, "values": {"formation_energy_eV_per_atom": -0.561, "energy_above_hull_meV_per_atom": 65, "band_gap_eV": 2.14, "gap_is_direct": false, "least_direct_gap_eV": 2.24, "density_g_per_cm3": 5.56, "volume_Å3_per_atom": 38.02, "magnetic_order": "antiferromagnetic", "kind_of_order_is_decided_in_this_method": true, "net_moment_μB_per_formula_unit": 0.0, "formation_energy_with_spin_orbit_eV_per_atom": -0.547, "band_gap_with_spin_orbit_eV": 2.08, "dimensions_of_bonding": 1, "is_polar": false, "nearest_neighbours_Å": {"Hg–Hg": 2.61, "Mn–I": 2.67}, "neighbours": {"Hg": "1 Hg at 2.61 Å and 2 I at 2.81 and 3.06 Å [1 more I at 3.73 Å]", "Mn": "4 I at 2.67 to 2.76 Å [MnI₄ tetrahedron, angles 99 to 117°]", "I1": "1 Mn at 2.67 Å and 1 Hg at 3.06 Å (Mn–I–Hg 93°)", "I2": "2 Mn at 2.75 and 2.76 Å (81° apart)", "I3": "1 Mn at 2.73 Å and 1 Hg at 2.81 Å (Mn–I–Hg 88°)"}, "shortest_distances_of_other_pairs_Å": {"Mn–Mn": 3.59, "Hg–Mn": 3.86}, "lowest_mixture_of_other_formulas": [{"formula": "MnI2", "space_group": "P-3m1", "share_of_atoms": 0.6, "formation_energy_eV_per_atom": -0.848, "structure_is_from": "the Materials Project"}, {"formula": "HgI", "space_group": "I4/mmm", "share_of_atoms": 0.4, "formation_energy_eV_per_atom": -0.295, "structure_is_from": "the Materials Project"}], "energy_above_that_mixture_meV_per_atom": 65}, "notes_on_the_results": {"notes": ["The crystal's relaxation moved far from the starting structure.", "The crystal's relaxation began in space group P1 with 10 atoms in the primitive cell, and ended within 0.03 Å of the higher symmetry of space group P-1.", "Through its 4 I, Mn shares an edge with 1 Mn. That count leaves out Hg.", "The strongest bonds, judged by their lengths, form chains, and the shortest contact between those is Hg–I at 3.96 Å.", "Occupations of the d shells' natural orbitals, out of 1 for each spin, with U = 1.7 eV on Mn: Mn, majority 1.00 × 4, 0.99 and minority 0.09, 0.08 × 2, 0.04, 0.03."]}, "run_times": {"relaxation_and_ground_state": ["The learned potential PET-OMat, first guess at the structure, which DFT may not use (10 atoms): 7 s on 4 vCPUs (AMD EPYC).", "Our DFT code, r²SCAN+U+rVV10 single point, 25 runs (spin-polarised): from 13 s (20 atoms, 12 k-points, light settings) to 60 s (20 atoms, 36 k-points, light settings) on 16 vCPUs (Intel Xeon), summing to 10 min.", "Our DFT code, r²SCAN+U+rVV10 single point, 3 runs (10 atoms, 24 k-points, spin-polarised, light settings): 40 to 44 s each on 4 vCPUs (Intel Xeon), summing to 2.1 min.", "Our DFT code, r²SCAN+U+rVV10 relaxation, 7 runs (spin-polarised): from 26 s (10 atoms, 24 k-points, 5 steps) to 2.2 min (20 atoms, 60 k-points, 2 steps) on 16 vCPUs (Intel Xeon), summing to 8.8 min.", "Our DFT code, r²SCAN+U+rVV10 single point with band energies, 4 runs (20 atoms, spin-polarised): from 51 s (12 k-points, bands at 12 k-points) to 5.5 min (60 k-points, bands at 86 k-points) on 16 vCPUs (Intel Xeon), summing to 12 min.", "Our DFT code, r²SCAN+U+rVV10+SOC single point with band energies (20 atoms, 12 k-points, bands at 12 k-points): 2.5 min on 16 vCPUs (Intel Xeon).", "Together these used 9.2 vCPU-hours."]}}